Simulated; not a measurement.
{"formula": "Ag2InAlO4", "space_group": "P-3m1", "property": "band gap", "method": {"name": "HSE06, without phonons or spin–orbit coupling, but for the values that name the coupling", "program": "dft", "known_error": "In our tests on 80 compounds of Cu or Ag, HSE06 missed the measured gap by 0.35 eV on average, and was usually too narrow."}, "values": {"band_gap_eV": 2.05, "gap_type": "indirect", "valence_top_at": "M", "conduction_bottom_at": "Γ", "least_direct_gap_eV": 3.0, "least_direct_gap_at": "Γ", "band_gap_with_spin_orbit_eV": 2.04}, "structure": {"cell": {"a": 3.071, "c": 12.557}, "sites": [["Ag", "2d", "1/3", "2/3", 0.2604], ["In", "1a", 0, 0, 0], ["Al", "1b", 0, 0, 0.5], ["O", "2d", "1/3", "2/3", 0.094], ["O", "2d", "1/3", "2/3", 0.4279]], "relaxed_in": "r²SCAN", "starting_structure": "a calculated one from the Open Quantum Materials Database"}, "ground_state": {"method": "r²SCAN", "program": "dft", "energy_above_hull_meV_per_atom": 96, "band_gap_eV": 1.15, "magnetic_order": "none"}, "notes_on_the_results": {"notes": ["The gap with spin–orbit coupling is HSE06's, less the 0.01 eV that the coupling takes from the gap in r²SCAN on this structure."]}, "run_times": {"this_property": ["HSE06 single point with band energies (8 atoms, 225 k-points, bands at 5 k-points): 18 s on 16 vCPUs (AMD EPYC).", "r²SCAN+SOC single point with band energies (8 atoms, 144 k-points, with a search for the band edges over many further k-points): 11 s on 16 vCPUs (AMD EPYC).", "Together these used 7.7 vCPU-minutes.", "Of these, the runs added for a study of the band edges with spin–orbit coupling (methods run: r²SCAN+SOC) used 2.9 vCPU-minutes.", "A calculation may also rest on runs that weren't added for it."]}}